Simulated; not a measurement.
{"formula": "KBaFeF6", "space_group": "P312", "property": "magnetic ground state among collinear orders", "method": {"name": "r²SCAN+U (U = 2.5 eV on Fe)", "program": "dft", "known_error": "On oxides and halides with a U in our tests, it told rightly whether a magnet has a net moment or is an antiferromagnet in 158 of 184, missed measured ordered moments by 0.3 μB on average, and gave an order to 10 of 11 that really have none. Its competing phases and elements may have used any of our builds. Put on one zero, their energies agreed within 0.13 meV per atom in nine of ten, but about one magnetic run in fifty ended in another state."}, "notes": ["The moments are spins alone, and a site's is that within a sphere whose radius is about 0.4 of its atom's shortest bond.", "In our tests on five chlorides and bromides, the gap in r²SCAN with a U was up to 1.5 eV too narrow. We have tested no fluoride, whose gap may be several eV too narrow."], "caution": "Some of these results are doubtful; see the notes after them.", "structure": {"cell": {"a": 5.998, "c": 5.22}, "sites": [["K", "1a", 0, 0, 0], ["Ba", "1d", "1/3", "2/3", 0.5], ["Fe", "1e", "2/3", "1/3", 0], ["F", "6l", 0.4083, 0.0579, 0.7864]], "relaxed_in": "r²SCAN+U (U = 2.5 eV on Fe)", "starting_structure": "a calculated one from the Alexandria database"}, "values": {"magnetic_order": "antiferromagnetic", "kind_of_order_is_decided_in_this_method": false, "net_moment_μB_per_formula_unit": 0.0, "site_moments_μB": {"Fe": [4.11, -4.11], "F": [0.09, -0.09]}, "list_of_orders": [{"order": "the ground state's order (spins opposed in all of the Fe–Fe pairs at 5.22 Å and none at 6.00 Å)", "energy_meV_per_magnetic_atom": -0.4}, {"order": "spins opposed in none of the Fe–Fe pairs at 5.22 Å and 2/3 at 6.00 Å", "energy_meV_per_magnetic_atom": -0.2}, {"order": "spins opposed in all of the Fe–Fe pairs at 5.22 Å and 2/3 at 6.00 Å", "energy_meV_per_magnetic_atom": -0.2}, {"order": "parallel spins", "energy_meV_per_magnetic_atom": 0}]}, "ground_state": {"method": "r²SCAN+U", "program": "dft", "energy_above_hull_meV_per_atom": 70}, "notes_on_the_results": {"notes": ["By their coarse meshes of k-points, the list's energies can be several meV off.", "The lowest orders that were compared lie within 1 meV per magnetic atom of each other, so in this method the crystal would order only below about 10 K, if at all, unless other pairs of spins couple more strongly.", "The magnetic order is undecided, since the lowest states are too close to rank with confidence. One of them has a net moment of 5.0 μB per formula unit, and the values are for another. Spins are opposed in all of the Fe–Fe pairs at 5.22 Å and in none at 6.00 Å. The spins form alternating (001) layers, 5.2 Å apart.", "This is the lowest state found from five collinear starts. The list's distances and energies, per Fe, are from rougher runs with fewer k-points, on the structure relaxed from parallel spins. With the full k-points, and relaxed only where that promised a gain, this state lies 0.4 meV per Fe below parallel spins. Relaxing this order promised next to no gain, so its structure is the one to which the parallel start relaxed. The gap depends on the order: in r²SCAN+U and on the same k-points, another state, with a net moment of 5.0 μB per formula unit, has a gap that is 0.13 eV narrower. The list leaves out the state without moments, which lies at +3442."]}}